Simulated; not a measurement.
{"formula": "C6H8N2O3", "space_group": "P-1", "property": "orbital make-up of the electronic states", "method": {"name": "r²SCAN+rVV10, with Löwdin's projections of the states", "program": "our DFT code", "known_error": "In our tests on 61 crystals, our DFT code and VASP agreed within 0.05 eV on a centre and 1 point on a share nine times in ten, but another choice of orbitals often changes a share by 10 to 60% of itself, and typically moves a centre by 0.1 eV, or by 0.3 for an early metal's d and 0.7 for a metal's p."}, "notes": ["Our DFT code projects the states on free atoms' orbitals, made orthogonal by Löwdin's method, and our own script averages over energy, so counts and shares are approximate.", "A shell's centre is the mean energy of the middle 80% of its filled states, over all its element's atoms, and its marks are the means around their 10% and 90% points. Its count includes its share of the bonds, so a formally empty shell has one too.", "Energies are from the valence-band top, and states are counted down to −12 eV. A shell may have gaps between its marks, so its centre is a mean and needn't be a level. Weight in a distant band can pull a mark far out, and the centre too.", "The shares of the highest filled and the lowest empty state are means over any states that are degenerate with them. Those within 0.3 eV can differ, since a flatter band nearby can outweigh that state.", "The rest of the states lies in shells that aren't named, such as most elements' outer s, or in no orbital, as between the atoms.", "The remaining notes are on the crystal's structure and ground state.", "In a crystal of molecules, the gap in r²SCAN+rVV10 was typically 35 to 45% narrower than by G₀W₀ in our tests."], "caution": "Some of these results are doubtful; see the notes after them.", "values": {"filled_shells": {"C 2p": {"electrons_per_atom": 2.4, "centre_eV": -5.8, "lower_mark_eV": -9.8, "upper_mark_eV": -2.3}, "H 1s": {"electrons_per_atom": 0.6, "centre_eV": -6.14, "lower_mark_eV": -10.3, "upper_mark_eV": -3.1}, "O 2p": {"electrons_per_atom": 4.4, "centre_eV": -4.96, "lower_mark_eV": -9.2, "upper_mark_eV": -1.9}, "N 2p": {"electrons_per_atom": 3.8, "centre_eV": -4.99, "lower_mark_eV": -9.6, "upper_mark_eV": -1.0}}, "shares_within_0.3_eV_of_the_valence_band_top_percent": {"N 2p": 42, "C 2p": 41, "O 2p": 14, "H 1s": 1, "the rest": 1}, "shares_within_0.3_eV_of_the_conduction_band_bottom_percent": {"C 2p": 64, "O 2p": 24, "N 2p": 7, "H 1s": 1, "the rest": 4}, "shares_of_the_highest_filled_state_percent": {"N 2p": 46, "C 2p": 39, "O 2p": 14, "the rest": 1}, "shares_of_the_lowest_empty_state_percent": {"C 2p": 65, "O 2p": 22, "N 2p": 7, "H 1s": 2, "the rest": 4}}, "structure": {"cell": {"a": 5.942, "b": 7.65, "c": 8.323, "alpha": 114.27, "beta": 93.39, "gamma": 94.26}, "sites": [["C", "2i", 0.0422, 0.2592, 0.1443], ["C", "2i", 0.0669, 0.8208, 0.596], ["C", "2i", 0.0924, 0.8196, 0.7588], ["C", "2i", 0.3852, 0.4418, 0.154], ["C", "2i", 0.3942, 0.9651, 0.7154], ["C", "2i", 0.4173, 0.4452, 0.7125], ["H", "2i", 0.0778, 0.2385, 0.5014], ["H", "2i", 0.2885, 0.5331, 0.1103], ["H", "2i", 0.2943, 0.3868, 0.7752], ["H", "2i", 0.298, 0.9095, 0.1395], ["H", "2i", 0.3342, 0.9233, 0.3559], ["H", "2i", 0.3334, 0.5366, 0.6614], ["H", "2i", 0.4386, 0.3264, 0.0376], ["H", "2i", 0.4732, 0.3257, 0.6012], ["O", "2i", 0.0145, 0.7569, 0.0054], ["O", "2i", 0.2374, 0.3547, 0.2395], ["O", "2i", 0.306, 0.9146, 0.8379], ["N", "2i", 0.2557, 0.913, 0.5681], ["N", "2i", 0.4005, 0.9425, 0.2522]], "relaxed_in": "r²SCAN+rVV10", "starting_structure": "a measured one from the Crystallography Open Database"}, "ground_state": {"method": "r²SCAN+rVV10", "program": "our DFT code", "energy_above_hull_meV_per_atom": 221, "magnetic_order": "none"}, "notes_on_the_results": {"notes": ["What a shell has below the lowest energy that is counted, as in the 2s bands of N, O and F, is left out, so its count can be short. That limit may run through a band here, so the marks and centres of H 1s may depend on it.", "The remaining notes are on the crystal's structure and ground state.", "Its volume ends 6% smaller than in the measured structure from which it began. The calculation leaves out thermal and zero-point expansion."]}, "run_times": {"this_property": ["Our DFT code, r²SCAN+rVV10 single point with density of states (38 atoms, 80 k-points, 640-point k-mesh for the density of states): 79 s on 16 vCPUs (AMD EPYC)."]}}